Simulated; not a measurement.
{"series": "The resistivity of foreign atoms between the sites of Ni5Al3", "what_changes": "the foreign element", "about": "These values are gathered from the members' own records, and the series may have further members that aren't given here. A pair of members is compared in the methods that have both. The methods disagree on it if two put it in opposite orders, each by more than any stated margin, and it's otherwise too close to tell if one is within that margin. Signs are counted likewise. A percentage is null where the mean size is within the margin. Agreement between methods doesn't show that they're right.", "quantities": [{"quantity": "the added resistivity in the dilute limit, in µΩ·cm per at.%, as a mean over directions", "methods_and_checks": ["The cold residual resistivity of a lone relaxed defect, by plane-wave PAW DFT, with no spin–orbit coupling. This method passed its lab check on elemental metals. The main method differed from the measured residual resistivities of 67 solutes and vacancies, in 12 elemental metals, by 30% on average, where our limit for passing is 35%. The 6 vacancies were off by a factor of 1.6 on average (5 too high), and the 12 solutes in cobalt by a factor of 1.6 on average (11 too low). The worst was a magnetic solute, too low by a factor of 4.9 in r²SCAN, but within a quarter in three other functionals. The main method differed from 6 less certain values, among them Ru's only two, by a factor of 2.3 on average. We found no measurement for Rh, Ir or a compound."], "members": [{"member": "N", "r²SCAN": 27.2, "PBEsol": 26.1, "RPBE": 26.1, "LAK": 28.8}, {"member": "O", "r²SCAN": 23.2, "PBEsol": 21.7, "RPBE": 22.3, "LAK": 24.4}, {"member": "Cl", "note": "A host atom has moved 0.94 Å from its site, so the name says only how the defect began, and the method is less reliable for it. Its r²SCAN energy of formation is about 0.4 eV lower than in the small cell, and so may not have converged.", "r²SCAN": 36.6, "PBEsol": 35.3, "RPBE": 35.5, "LAK": 38.9}], "agreement": {"margin": 0.1, "all methods": {"on_each_member's_sign": {"agree": 3, "disagree": 0}, "on_each_pair's_order": {"agree": 3, "disagree": 0}}, "PBEsol against r²SCAN": {"on_each_member's_sign": {"agree": 3, "disagree": 0}, "on_each_pair's_order": {"agree": 3, "disagree": 0}, "mean_difference": -1.3, "mean_absolute_difference_as_percent_of_the_mean_size": 4.5, "mean_absolute_difference_in_changes_between_members_as_percent_of_their_mean_size": 3.0}, "RPBE against r²SCAN": {"on_each_member's_sign": {"agree": 3, "disagree": 0}, "on_each_pair's_order": {"agree": 3, "disagree": 0}, "mean_difference": -1.03, "mean_absolute_difference_as_percent_of_the_mean_size": 3.6, "mean_absolute_difference_in_changes_between_members_as_percent_of_their_mean_size": 1.5}, "LAK against r²SCAN": {"on_each_member's_sign": {"agree": 3, "disagree": 0}, "on_each_pair's_order": {"agree": 3, "disagree": 0}, "mean_difference": 1.7, "mean_absolute_difference_as_percent_of_the_mean_size": 5.9, "mean_absolute_difference_in_changes_between_members_as_percent_of_their_mean_size": 8.2}}}]}